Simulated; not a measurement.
{"formula": "NiIrTe4", "space_group": "P2/m", "property": "electric field gradients and quadrupole couplings", "method": {"name": "r²SCAN+rVV10", "program": "our DFT code", "known_error": "These runs use's own PAW data, which differ from the ground state's."}, "notes": ["The gradients are for atoms at rest. Vzz is the tensor's principal value of largest size. A coupling is the size of eQVzz/h, for the isotope's tabulated quadrupole moment Q (Stone, IAEA, INDC(NDS)-0833, 2021). A site's number counts its element's sites in the structure's order.", "Spin–orbit coupling is left out, which can move the gradients at and beside Ir and Te. In our tests it moved some heavy elements' by next to nothing, and Bi's in Bi₂Se₃ by over half."], "caution": "Some of these results are doubtful; see the notes after them.", "structure": {"cell": {"a": 5.341, "b": 3.94, "c": 6.745, "beta": 90.6}, "sites": [["Ni", "1a", 0, 0, 0], ["Ir", "1f", 0, 0.5, 0.5], ["Te", "2m", 0.2591, 0, 0.3386], ["Te", "2n", 0.235, 0.5, 0.845]], "relaxed_in": "r²SCAN+rVV10", "starting_structure": "a calculated one from the Alexandria database"}, "values": {"sites": {"Ni": {"Vzz_1e21_V_per_m2": 1.75, "asymmetry": 0.44, "isotope": "61Ni", "quadrupole_coupling_size_MHz": 6.87, "highest_NQR_line_MHz": 3.54}, "Ir": {"Vzz_1e21_V_per_m2": 9.08, "asymmetry": 0.6, "Vzz_axis": "at 68° to its shortest bond (to Te)", "isotope": "191Ir", "quadrupole_coupling_size_MHz": 179, "highest_NQR_line_MHz": 94.9}, "Te1": {"Vzz_1e21_V_per_m2": 18.0, "asymmetry": 0.15}, "Te2": {"Vzz_1e21_V_per_m2": 15.0, "asymmetry": 0.01}}}, "ground_state": {"method": "r²SCAN+rVV10", "program": "our DFT code", "energy_above_hull_meV_per_atom": 5, "magnetic_order": "none"}, "notes_on_the_results": {"notes": ["By Löwdin's projections in our DFT code, Ir's d orbitals hold 8.14 electrons, and dxy + dx²−y² − (dxz + dyz)/2 − dz² is +0.01, with z along the axis of Vzz. These counts move charge from anions to cations, so they compare only between sites with like neighbours, and to about 0.03 electron. A positive imbalance makes Vzz more positive, but uneven p orbitals, which aren't counted, often outweigh it.", "The gradient at Ir is less sure than the known error says.", "The gradient at Ni is less sure than the known error says. In our repeats of gradients over 0.3 × 10²¹ V/m² that passed our other checks, our DFT code's and VASP's sizes differed by over a quarter at 17 of 48 sites of Ni, against 4% of the sites of most other elements.", "At Ni, Te1 and Te2, a coarser mesh of k-points may change the gradient by up to a quarter, or by 0.04 × 10²¹ V/m² where it is small."]}, "run_times": {"this_property": ["Our DFT code, r²SCAN+rVV10 single point with electric field gradients (6 atoms, 2,688 k-points): 22 s on 16 vCPUs (Intel Xeon).", "Our DFT code, r²SCAN+rVV10 single point with electric field gradients on a coarser k-mesh as a check (6 atoms, 1,296 k-points): 1.7 min on 4 vCPUs (Intel Xeon).", "Our DFT code, r²SCAN+rVV10 single point (6 atoms, 630 k-points): 15 s on 16 vCPUs (AMD EPYC).", "Together these used 17 vCPU-minutes."]}}